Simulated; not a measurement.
{"formula": "Sr2Pt3", "space_group": "Immm", "property": "orbital make-up of the electronic states", "method": {"name": "r²SCAN, with Löwdin's projections of the states", "program": "our DFT code", "known_error": "In our tests on 61 crystals, our DFT code and VASP agreed within 0.05 eV on a centre and 1 point on a share nine times in ten, but another choice of orbitals often changes a share by 10 to 60% of itself, and typically moves a centre by 0.1 eV, or by 0.3 for an early metal's d and 0.7 for a metal's p."}, "notes": ["Our DFT code projects the states on free atoms' orbitals, made orthogonal by Löwdin's method, and our own script averages over energy, so counts and shares are approximate.", "A shell's centre is the mean energy of the middle 80% of its filled states, over all its element's atoms, and its marks are the means around their 10% and 90% points. Its count includes its share of the bonds, so a formally empty shell has one too.", "Energies are from the Fermi level, and states are counted down to −12 eV. A shell may have gaps between its marks, so its centre is a mean and needn't be a level. Weight in a distant band can pull a mark far out, and the centre too.", "Densities of states are of both spins, and are converged to about 5%, except beside narrow peaks and in dips. Those at the Fermi level are averaged over about 0.1 eV, so beside a steep edge they take in its tail.", "The rest of the states lies in shells that aren't named, such as most elements' outer s, or in no orbital, as between the atoms. Most metals' empty p shells aren't projected on, so their neighbours' counts and shares take in part of that weight.", "The empty d shell of Sr is projected on for the shares, and not for the counts.", "The d shell of Sr is wide enough to take in part of the neighbours' states, so its weight at the Fermi level can be too high.", "These states are calculated without spin–orbit coupling, which would split Pt 5d."], "structure": {"cell": {"a": 4.624, "b": 5.452, "c": 9.146}, "sites": [["Sr", "4i", 0, 0, 0.3044], ["Pt", "2b", 0, 0.5, 0.5], ["Pt", "4g", 0, 0.2539, 0]], "relaxed_in": "r²SCAN", "starting_structure": "a calculated one from the Alexandria database"}, "values": {"filled_shells": {"Pt 5d": {"electrons_per_atom": 9.3, "centre_eV": -3.01, "lower_mark_eV": -4.7, "upper_mark_eV": -1.3}}, "states_at_the_fermi_level_per_eV_per_atom": 0.32, "mean_states_per_eV_per_atom_in_ranges_from_the_fermi_level": {"−1.5 to 0 eV": 0.69, "−0.3 to 0 eV": 0.35, "0 to 0.3 eV": 0.33, "0 to 1.5 eV": 0.49}, "shares_at_the_fermi_level_percent": {"Pt 5d": 52, "Sr 4d": 21, "the rest": 27}, "states_at_the_fermi_level_per_eV_per_atom_of_its_element": {"Sr 4d": 0.17, "Pt 5d": 0.28}}, "ground_state": {"method": "r²SCAN", "program": "our DFT code", "energy_above_hull_meV_per_atom": 20, "magnetic_order": "none"}, "notes_on_the_results": {"notes": ["Within 1.5 eV of the Fermi level the density of states, per eV and atom and averaged over about 0.1 eV, is highest (1.78) at −1.25 eV. It stays above half of that from −1.73 to −1.07 eV, which reaches beyond those 1.5 eV. Within 1.5 eV of the Fermi level it is lowest (0.30) at +0.05 eV.", "The remaining notes are on the crystal's structure and ground state.", "The crystal lies 20 meV per atom above another structure of this formula, one from OQMD in space group Cmce."]}, "run_times": {"this_property": ["Our DFT code, r²SCAN single point with density of states, 2 runs (5 atoms, 9×9×9 k-mesh, 16×16×16 k-mesh for the density of states): 16 to 20 s each on 16 vCPUs (AMD EPYC).", "Of these, the runs added for the analysis of the shells (methods run: r²SCAN) used 5.3 vCPU-minutes.", "Of these, the runs added for the analysis of the Fermi level (methods run: r²SCAN) used 4.3 vCPU-minutes.", "A calculation may also rest on runs that weren't added for it."]}}